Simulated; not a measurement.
{"formula": "La2Rh4GaSi3", "space_group": "P-4m2", "property": "Bader charges", "method": {"name": "r²SCAN, with Bader's analysis of the density", "program": "our DFT code", "known_error": "In our tests on over 100 crystals, our DFT code's and VASP's mean charges of an element differed by 0.01 e in the median, and by about 0.3 e at most, in perchlorates, where our DFT code's match a calculation with all the electrons."}, "notes": ["Sites are numbered by element in the order of the structure's list, and are given only where an element's atoms differ by 0.05 e or more.", "A Bader charge is not an oxidation state: in a salt it's usually smaller, and in an alloy it also counts how the atoms share the space.", "Our own script averages the atoms' charges, and gives any maximum of the density on a bond between two like atoms of a non-metal or metalloid to those atoms.", "Electrons between the atoms, as in an electride, count as an atom's unless the density has a maximum there."], "values": {"mean_charges_e": {"La": 1.59, "Rh": -1.07, "Ga": 0.3, "Si": 0.27}, "charges_of_unlike_sites_e": {"Rh1": -0.91, "Rh2": -0.92, "Rh3": -1.23, "Si1": 0.12, "Si2": 0.35}, "mean_basin_volumes_Å3": {"La": 20.0, "Rh": 20.2, "Ga": 13.9, "Si": 14.4}}, "structure": {"cell": {"a": 4.215, "c": 10.005}, "sites": [["La", "2g", 0, 0.5, 0.2537], ["Rh", "1a", 0, 0, 0], ["Rh", "1b", 0.5, 0.5, 0], ["Rh", "2g", 0, 0.5, 0.6337], ["Ga", "1c", 0.5, 0.5, 0.5], ["Si", "1d", 0, 0, 0.5], ["Si", "2g", 0, 0.5, 0.8766]], "relaxed_in": "r²SCAN", "starting_structure": "a calculated one from the Alexandria database"}, "ground_state": {"method": "r²SCAN", "program": "our DFT code", "energy_above_hull_meV_per_atom": 37, "magnetic_order": "none"}, "run_times": {"this_property": ["Our DFT code, r²SCAN single point with Bader charges (10 atoms, 486 k-points): 47 s on 4 vCPUs (AMD EPYC)."]}}